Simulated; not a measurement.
{"series": "Loss of a proton from Ca(II) with 1 × 1-hydroxyethane-1,1-diphosphonate, at a net charge of q", "what_changes": "the net charge q, by protons", "about": "These values are gathered from the members' own records, and the series may have further members that aren't given here. A pair of members is compared in the methods that have both. The methods disagree on it if two put it in opposite orders, each by more than any stated margin, and it's otherwise too close to tell if one is within that margin. Signs are counted likewise. A percentage is null where the mean size is within the margin. Agreement between methods doesn't show that they're right.", "quantities": [{"quantity": "pKa, with 12 outer waters", "methods_and_checks": ["Single points in def2-TZVPD and SMD water, with any CCSD(T) in a local approximation (DLPNO) and near its basis limit, on B3LYP-D4's structures and vibrations of the lowest forms that a learned potential proposed, at 25 °C. Any CCSD(T) has ωB97M-V's outer waters. All methods share their arrangements, which scatter by about 6 kJ/mol a solute, so small differences between members may be chance. Against 183 pKa values of complexes and oxoacids that were measured, or follow from measured constants, ωB97M-V's values with 12 outer waters were 1.6 powers of ten off on average (26% of their mean size), with a mean error of −0.3. The other methods' average misses were: PBE0-D3(BJ) 2.2, r²SCAN-D4 2.6, CCSD(T) 2.1 (on 81). Between like-charged cases that differ only in the ion or the ligand, the 1548 changes were off by 55% of their measured mean size, and 90% of the 1221 of a power of ten or more had the right sign. Within one oxidation state, the 563 changes were off by 80% of their measured mean size, and 85% of the 362 of a power of ten or more had the right sign. The check of ωB97M-V, whose marks were 2 powers of ten, 50% and 85%, was missed. "], "members": [{"member": "q = +1", "note": "[Ca(C₂H₇O₇P₂)(H₂O)₅]⁺ ⇌ [Ca(C₂H₆O₇P₂)(H₂O)₅] + H⁺.", "ωB97M-V": 1.2, "PBE0-D3(BJ)": 0.4, "r²SCAN-D4": 0.4}, {"member": "q = 0", "note": "[Ca(C₂H₆O₇P₂)(H₂O)₅] + H₂O ⇌ [Ca(C₂H₅O₇P₂)(H₂O)₆]⁻ + H⁺.", "ωB97M-V": 5.7, "PBE0-D3(BJ)": 4.6, "r²SCAN-D4": 3.4}, {"member": "q = −1", "note": "[Ca(C₂H₅O₇P₂)(H₂O)₆]⁻ ⇌ [Ca(C₂H₄O₇P₂)(H₂O)₅]²⁻ + H₂O + H⁺.", "ωB97M-V": 9.4, "PBE0-D3(BJ)": 8.2, "r²SCAN-D4": 8.5}], "agreement": {"margin": 0.5, "all methods": {"on_each_member's_sign": {"agree": 2, "disagree": 0, "too_close_to_tell": 1}, "on_each_pair's_order": {"agree": 3, "disagree": 0}}, "PBE0-D3(BJ) against ωB97M-V": {"on_each_member's_sign": {"agree": 2, "disagree": 0, "too_close_to_tell": 1}, "on_each_pair's_order": {"agree": 3, "disagree": 0}, "mean_difference": -1.03, "mean_absolute_difference_as_percent_of_the_mean_size": 19.0, "mean_absolute_difference_in_changes_between_members_as_percent_of_their_mean_size": 4.9}, "r²SCAN-D4 against ωB97M-V": {"on_each_member's_sign": {"agree": 2, "disagree": 0, "too_close_to_tell": 1}, "on_each_pair's_order": {"agree": 3, "disagree": 0}, "mean_difference": -1.33, "mean_absolute_difference_as_percent_of_the_mean_size": 24.5, "mean_absolute_difference_in_changes_between_members_as_percent_of_their_mean_size": 18.3}}}, {"quantity": "pKa, with no outer waters", "methods_and_checks": ["Single points in def2-TZVPD and SMD water, with any CCSD(T) in a local approximation (DLPNO) and near its basis limit, on B3LYP-D4's structures and vibrations of the lowest forms that a learned potential proposed, at 25 °C. Each species' form was chosen by ωB97M-V, allowing for outer waters, and so needn't be its lowest without them, or in another method. Against 184 pKa values of complexes and oxoacids that were measured, or follow from measured constants, ωB97M-V's values with no outer waters were 3.7 powers of ten off on average (61% of their mean size), with a mean error of −1.6. The other methods' average misses were: PBE0-D3(BJ) 3.7, r²SCAN-D4 3.6, LC-ωPBE-D3(BJ) 3.8, CCSD(T) 4.3 (on 98). Between like-charged cases that differ only in the ion or the ligand, the 1583 changes were off by 91% of their measured mean size, and 87% of the 1256 of a power of ten or more had the right sign. Within one oxidation state, the 564 changes were off by 118% of their measured mean size, and 85% of the 363 of a power of ten or more had the right sign. The check of ωB97M-V, whose marks were 2 powers of ten, 50% and 85%, was missed. "], "members": [{"member": "q = +1", "note": "[Ca(C₂H₇O₇P₂)(H₂O)₅]⁺ ⇌ [Ca(C₂H₆O₇P₂)(H₂O)₅] + H⁺.", "ωB97M-V": -1.4, "PBE0-D3(BJ)": 1.3, "r²SCAN-D4": 0.1, "LC-ωPBE-D3(BJ)": 1.3}, {"member": "q = 0", "note": "[Ca(C₂H₆O₇P₂)(H₂O)₅] + H₂O ⇌ [Ca(C₂H₅O₇P₂)(H₂O)₆]⁻ + H⁺.", "ωB97M-V": 9.0, "PBE0-D3(BJ)": 11.0, "r²SCAN-D4": 9.4, "LC-ωPBE-D3(BJ)": 12.0}, {"member": "q = −1", "note": "[Ca(C₂H₅O₇P₂)(H₂O)₆]⁻ ⇌ [Ca(C₂H₄O₇P₂)(H₂O)₅]²⁻ + H₂O + H⁺.", "ωB97M-V": 9.2, "PBE0-D3(BJ)": 11.7, "r²SCAN-D4": 10.7, "LC-ωPBE-D3(BJ)": 11.2}], "agreement": {"margin": 0.5, "all methods": {"on_each_member's_sign": {"agree": 2, "disagree": 1}, "on_each_pair's_order": {"agree": 2, "disagree": 1}}, "PBE0-D3(BJ) against ωB97M-V": {"on_each_member's_sign": {"agree": 2, "disagree": 1}, "on_each_pair's_order": {"agree": 2, "disagree": 0, "too_close_to_tell": 1}, "mean_difference": 2.4, "mean_absolute_difference_as_percent_of_the_mean_size": 36.7, "mean_absolute_difference_in_changes_between_members_as_percent_of_their_mean_size": 6.6}, "r²SCAN-D4 against ωB97M-V": {"on_each_member's_sign": {"agree": 2, "disagree": 0, "too_close_to_tell": 1}, "on_each_pair's_order": {"agree": 2, "disagree": 0, "too_close_to_tell": 1}, "mean_difference": 1.13, "mean_absolute_difference_as_percent_of_the_mean_size": 17.3, "mean_absolute_difference_in_changes_between_members_as_percent_of_their_mean_size": 10.4}, "LC-ωPBE-D3(BJ) against ωB97M-V": {"on_each_member's_sign": {"agree": 2, "disagree": 1}, "on_each_pair's_order": {"agree": 2, "disagree": 0, "too_close_to_tell": 1}, "mean_difference": 2.57, "mean_absolute_difference_as_percent_of_the_mean_size": 39.3, "mean_absolute_difference_in_changes_between_members_as_percent_of_their_mean_size": 9.4}}}]}